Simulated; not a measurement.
{"formula": "Zn3V4(PO4)6", "space_group": "P-1", "property": "band gap and magnetic moments under pressure", "method": {"name": "r²SCAN+U (U = 1 eV on V), from cells of slightly less and more volume with the shape and atoms relaxed, at 0 K", "program": "dft", "known_error": "In our tests of r²SCAN on nine mostly stiff crystals without moments, the gap's dE/d ln V was on average 1.0 eV from the measured one and its dE/dP 7 meV per GPa, though a soft crystal's error per GPa can be many times that, and those tests say nothing of a magnet's slopes."}, "notes": ["The remaining notes are on the crystal's structure and ground state.", "In our tests on oxides, the gap in r²SCAN with a U missed measured ones by 0.5 eV on average, and was about as often too wide as too narrow.", "r²SCAN+U can choose the wrong magnetic order, or give one to a crystal that really has none."], "caution": "Some of these results are doubtful; see the notes after them.", "values": {"gap_slope_with_pressure_meV_per_GPa": 3.7, "gap_slope_with_log_volume_eV": -0.5, "least_direct_gap_slope_with_log_volume_eV": -0.52, "log_moment_slope_with_log_volume": 0.12, "hydrostatic_bulk_modulus_GPa": 136}, "structure": {"cell": {"a": 6.366, "b": 7.861, "c": 9.366, "alpha": 105.64, "beta": 108.58, "gamma": 101.09}, "sites": [["Zn", "1a", 0, 0, 0], ["Zn", "2i", 0.2831, 0.8129, 0.293], ["V", "2i", 0.0444, 0.7148, 0.5223], ["V", "2i", 0.3894, 0.4618, 0.1143], ["P", "2i", 0.0867, 0.5917, 0.8337], ["P", "2i", 0.2277, 0.1437, 0.7683], ["P", "2i", 0.3964, 0.2305, 0.3676], ["O", "2i", 0.0164, 0.1795, 0.6571], ["O", "2i", 0.0628, 0.5416, 0.6548], ["O", "2i", 0.1035, 0.7885, 0.9129], ["O", "2i", 0.1238, 0.5407, 0.1626], ["O", "2i", 0.2151, 0.9428, 0.708], ["O", "2i", 0.2286, 0.201, 0.9409], ["O", "2i", 0.2454, 0.2789, 0.4602], ["O", "2i", 0.2754, 0.0343, 0.2374], ["O", "2i", 0.3075, 0.5427, 0.9197], ["O", "2i", 0.3688, 0.762, 0.5059], ["O", "2i", 0.449, 0.3642, 0.2833], ["O", "2i", 0.4558, 0.2645, 0.7705]], "relaxed_in": "r²SCAN+U (U = 1 eV on V)", "starting_structure": "a measured one from the Crystallography Open Database"}, "ground_state": {"method": "r²SCAN+U", "program": "dft", "energy_above_hull_meV_per_atom": 0, "band_gap_eV": 1.7, "magnetic_order": "antiferromagnetic"}, "notes_on_the_results": {"notes": ["With 2% less and more volume (steps of 0.02 in ln V), and the shape and atoms relaxed, in the same magnetic order, the pressure changes by +2.81 and −2.62 GPa, which is a bulk modulus of 136 GPa. Each 1% of volume changes a by 0.28%, b by 0.28% and c by 0.35%, and the angles too.", "The r²SCAN+U gap changes by +7 meV when squeezed and by −13 meV when stretched, so dE/d ln V is −0.50 eV and dE/dP is 3.7 meV per GPa. The two sides differ, so that slope is rough.", "The least direct gap changes by +8 meV when squeezed and by −13 meV when stretched, so its dE/d ln V is −0.52 eV and its dE/dP is 3.9 meV per GPa. The two sides differ, so that slope is rough.", "The integral of the spin density's size, which is 0.23 μB per atom, changes by −0.23% when squeezed and by +0.24% when stretched, so d ln m/d ln V is 0.12.", "A slope of under 1 eV in the volume is within the method's error, so even its sign is unsure."]}, "run_times": {"this_property": ["r²SCAN+U relaxation in a fixed cell, 9 runs (74 atoms, 48 k-points, spin-polarised): from 2.6 min (2 steps) to 5.1 min (6 steps) on 16 vCPUs (AMD EPYC), summing to 36 min.", "r²SCAN+U single point with band energies, 3 runs (74 atoms, 48 k-points, bands at 41 k-points, spin-polarised): 2.1 to 2.9 min each on 16 vCPUs (AMD EPYC), summing to 7.7 min.", "Together these used 12 vCPU-hours."]}}